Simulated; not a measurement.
{"formula": "Ag2Sc2HfS6", "space_group": "P-31m", "property": "relaxed structure and formation energy", "method": {"name": "r²SCAN", "program": "dft", "known_error": "On compounds other than oxides and halides in our tests, it missed measured formation enthalpies by 0.06 eV per atom and volumes by 1.6% on average. Its competing phases and elements may have used any of our builds. Put on one zero, their energies agreed within 0.13 meV per atom in nine of ten, but about one magnetic run in fifty ended in another state."}, "notes": ["A learned potential took the relaxation's first steps, and DFT finished it. No distortion of lower symmetry was looked for, except any that an order of spins or orbitals brings, so the crystal may be unstable against one.", "The values with spin–orbit coupling rest on a further run, with no atom moved. All the others leave it out.", "The hull is built from a list of measured and predicted phases of these elements, in the same method. Most of those were relaxed by a learned potential and then loosely by DFT, which in a few left the potential's cell as it was.", "In our tests the cohesive energies of 22 transition metals missed by 0.4 eV per atom on average, and a compound carries its elements' errors in proportion.", "Our list of phases has no other structure of this formula, so none was compared.", "r²SCAN puts Cu's and Ag's filled d levels too high, so such a compound's gap is typically 0.6 to 1.1 eV too narrow, and can close."], "values": {"formation_energy_eV_per_atom": -1.531, "energy_above_hull_meV_per_atom": 20, "cohesive_energy_eV_per_atom": 4.98, "band_gap_eV": 1.26, "gap_is_direct": false, "least_direct_gap_eV": 1.62, "density_g_per_cm3": 4.98, "volume_Å3_per_atom": 20.5, "magnetic_order": "none", "formation_energy_with_spin_orbit_eV_per_atom": -1.529, "band_gap_with_spin_orbit_eV": 1.24, "least_direct_gap_with_spin_orbit_eV": 1.61, "dimensions_of_bonding": 3, "is_polar": false, "nearest_neighbours_Å": {"Hf–S": 2.55, "Sc–S": 2.59, "Ag–S": 2.77}, "neighbours": {"Ag": "6 S at 2.77 Å and 2 Sc at 3.20 Å [AgS₆ octahedron, angles 84 to 96°]", "Sc": "6 S at 2.59 Å and 2 Ag at 3.20 Å [ScS₆ octahedron]", "Hf": "6 S at 2.55 Å [HfS₆ octahedron]", "S": "1 Hf at 2.55 Å, 2 Sc at 2.59 Å and 2 Ag at 2.77 Å"}, "shortest_distances_of_other_pairs_Å": {"Ag–Ag": 3.69, "Sc–Sc": 3.69, "Sc–Hf": 3.69}, "lowest_mixture_of_other_formulas": [{"formula": "AgScHfS4", "space_group": "Imma", "share_of_atoms": 0.636, "formation_energy_eV_per_atom": -1.622, "structure_is_from": "Alexandria"}, {"formula": "AgScS2", "space_group": "R3m", "share_of_atoms": 0.364, "formation_energy_eV_per_atom": -1.428, "structure_is_from": "the Materials Project"}], "energy_above_that_mixture_meV_per_atom": 20}, "structure": {"cell": {"a": 6.383, "c": 6.392}, "sites": [["Ag", "2c", "1/3", "2/3", 0], ["Sc", "2d", "1/3", "2/3", 0.5], ["Hf", "1b", 0, 0, 0.5], ["S", "6k", 0.3284, 0, 0.2735]], "relaxed_in": "r²SCAN", "before_relaxation": {"source": "a calculated one from the Alexandria database", "space_group": "C2/m", "cell": {"a": 6.397, "b": 11.069, "c": 6.428, "beta": 90.72}, "sites": [["Ag", "4g", 0, 0.3321, 0], ["Sc", "4h", 0, 0.333, 0.5], ["Hf", "2c", 0, 0, 0.5], ["S", "4i", 0.3307, 0, 0.7263], ["S", "8j", 0.1616, 0.1639, 0.2739]]}}, "notes_on_the_results": {"notes": ["The crystal's relaxation began in space group C2/m with 11 atoms in the primitive cell, and ended within 0.03 Å of the higher symmetry of space group P-31m.", "Through its 6 S, Ag shares faces with 2 Sc, edges with 3 Ag, and corners with 6 Sc and 6 Hf. Through its 6 S, Sc shares faces with 2 Ag, edges with 3 Sc and 3 Hf, and corners with 6 Ag. Through its 6 S, Hf shares edges with 6 Sc, and corners with 12 Ag.", "The formation energy is relative to fcc Ag, hcp Sc (ferromagnetic in r²SCAN, unlike the real metal; the moments lower that metal by about 40 meV per Sc atom), hcp Hf and orthorhombic S₈.", "No moments survive from a start with parallel spins.", "The band gap is indirect, from A to L. The least direct gap lies at a point near k = (0.4, 0.19, 0.2). Here k is in the reciprocal axes of the conventional cell."]}, "run_times": {"relaxation_and_ground_state": ["The learned potential PET-MAD, first guess at the structure, which DFT may not use (11 atoms): 10 s on 4 vCPUs (Intel Xeon).", "r²SCAN single point, 2 runs (11 atoms): 8 s (3×3×3 k-mesh) and 17 s (36 k-points, spin-polarised) on 4 vCPUs (AMD EPYC).", "r²SCAN relaxation (11 atoms, 36 k-points, 7 steps): 16 s on 4 vCPUs (AMD EPYC).", "r²SCAN relaxation (11 atoms, 180 k-points, 4 steps): 12 s on 16 vCPUs (AMD EPYC).", "r²SCAN single point with band energies, 2 runs (11 atoms, 36 k-points): 8 s (bands at 100 k-points) and 8 s (bands at 88 k-points) on 16 vCPUs (AMD EPYC).", "r²SCAN single point with band energies, 2 runs (11 atoms, 36 k-points): 10 s (bands at 10 k-points) and 13 s (bands at 25 k-points) on 4 vCPUs (AMD EPYC).", "r²SCAN+SOC single point with band energies (11 atoms, 3×3×3 k-mesh, bands at 10 k-points): 9 s on 16 vCPUs (AMD EPYC).", "Together these used 15 vCPU-minutes."]}}